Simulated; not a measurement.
{"formula": "Ni2Cu13", "space_group": "P-1", "property": "electric field gradients and quadrupole couplings", "method": {"name": "r²SCAN", "program": "dft", "known_error": "In our tests on 74 crystals, 83 quadrupole couplings of various elements lay typically 10% from the measured ones, and within 25% four times in five, though small ones can be far off."}, "caution": "Some of these results are doubtful; see the notes after them.", "values": {"sites": null}, "structure": {"cell": {"a": 4.356, "b": 5.624, "c": 7.56, "alpha": 72.65, "beta": 73.14, "gamma": 82.44}, "sites": [["Ni", "2i", 0.1317, 0.803, 0.4672], ["Cu", "1a", 0, 0, 0], ["Cu", "2i", 0.0646, 0.402, 0.7305], ["Cu", "2i", 0.1998, 0.1983, 0.2021], ["Cu", "2i", 0.2663, 0.5997, 0.9333], ["Cu", "2i", 0.3318, 0.001, 0.6649], ["Cu", "2i", 0.4001, 0.4, 0.4015], ["Cu", "2i", 0.4663, 0.8, 0.1354]], "relaxed_in": "r²SCAN", "starting_structure": "a calculated one from the Alexandria database"}, "ground_state": {"method": "r²SCAN", "program": "dft", "energy_above_hull_meV_per_atom": 12, "magnetic_order": "none"}, "notes_on_the_results": {"notes": ["The gradients are for atoms at rest. Vzz is the tensor's principal value of largest size, in 10²¹ V/m², and η its asymmetry. C_Q is the size of eQVzz/h, for ⁶³Cu, which has spin 3/2 and Q = −220 mb (Stone, IAEA, INDC(NDS)-0833, 2021). A site's number counts its element's sites in the structure's order. None is given as a value, since a gradient at Cu didn't settle.", "The gradient at Cu1 didn't settle, since its Vzz of about −0.14 changes by 0.04 on a coarser mesh of k-points.", "At Cu2, Vzz = +0.62 at 44° to its shortest bond (to Cu) and η = 0.24, so ⁶³Cu has C_Q = 3.32 MHz and its NQR line at 1.67 MHz. A coarser mesh of k-points changes it by 6%.", "At Cu3, Vzz = −0.55 at 29° to its shortest bond (to Ni) and η = 0.51, so ⁶³Cu has C_Q = 2.95 MHz and its NQR line at 1.54 MHz. A coarser mesh of k-points changes it by 7%.", "At Cu4, Vzz = +0.108 at 66° to its shortest bond (to Cu) and η = 0.78, so ⁶³Cu has C_Q = 0.573 MHz and its NQR line at 0.314 MHz. A coarser mesh of k-points changes it by 33%.", "At Cu5, Vzz = −0.72 at 33° to its shortest bond (to Ni) and η = 0.20, so ⁶³Cu has C_Q = 3.81 MHz and its NQR line at 1.92 MHz. A coarser mesh of k-points changes it by 5%.", "At Cu6, Vzz = −0.55 at 26° to its shortest bond (to Cu) and η = 0.84, so ⁶³Cu has C_Q = 2.94 MHz and its NQR line at 1.63 MHz. A coarser mesh of k-points changes it by 7%.", "At Cu7, Vzz = −0.50 along its bonds to Cu and Ni and η = 0.10, so ⁶³Cu has C_Q = 2.64 MHz and its NQR line at 1.32 MHz. A coarser mesh of k-points changes it by 7%.", "By Löwdin's projections, Cu2's d orbitals hold 9.79 electrons, and dxy + dx²−y² − (dxz + dyz)/2 − dz² is 0.00, with z along the axis of Vzz; Cu3's d orbitals hold 9.79 electrons, and dxy + dx²−y² − (dxz + dyz)/2 − dz² is +0.01, with z along the axis of Vzz; Cu5's d orbitals hold 9.79 electrons, and dxy + dx²−y² − (dxz + dyz)/2 − dz² is +0.01, with z along the axis of Vzz. These counts move charge from anions to cations, so they compare only between sites with like neighbours, and to about 0.03 electron. A positive imbalance makes Vzz more positive, but uneven p orbitals, which aren't counted, often outweigh it.", "Vzz at other sites: Ni −0.78.", "At another element's site that isn't called unsure, a coarser mesh of k-points may change the gradient by up to a quarter, or by 0.04 × 10²¹ V/m² where it is small."]}, "run_times": {"this_property": ["r²SCAN single point with electric field gradients, 2 runs (15 atoms): 54 s (576 k-points) and 2.2 min (1,200 k-points) on 16 vCPUs (Intel Xeon).", "r²SCAN single point (15 atoms, 576 k-points): 76 s on 16 vCPUs (Intel Xeon).", "Together these used 70 vCPU-minutes."]}}